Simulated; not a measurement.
{"formula": "NaHSO4·H2O", "space_group": "Cc", "property": "spontaneous polarisation and its reversal", "method": {"name": "r²SCAN, by the Berry phase along a path from a relaxed non-polar structure, at 0 K", "program": "The DFT code, with our own scripts for that structure, the path, the branch and the barrier", "known_error": "In our only test against measurement of a route that moves protons, the tilting of thiourea's molecules, the polarisation was 1.9 times the measured one, and in ice a route that passes them between molecules gave one opposite to the molecules' own dipoles."}, "notes": ["The polarisation is the change from the reference, a non-polar structure halfway to the reversed crystal, on the one branch that the Berry phase follows over 7 points of a path from there to the crystal, which are interpolated and not relaxed. It is the charge that this route carries, and one that moves other atoms, or turns whole molecules, can give another size or the opposite sign.", "Protons move on this route. One that turns whole molecules or groups right over isn't tried, and may be far easier, with a polarisation of another size or the opposite sign.", "The components add as vectors along the cell's oblique axes, and so aren't projections.", "The reference was relaxed with its symmetry held, and is given with its own axes, origin and order of sites.", "Of two far references that were found, DFT was given only the one that a learned potential, PET-OMat, chose after relaxing each itself. No value here is the potential's.", "References were sought only in the crystal's primitive cell. An antipolar order that needs a larger cell wasn't tried, and could lie far lower, even below the crystal.", "The remaining notes are on the crystal's structure and ground state.", "The gap in r²SCAN is typically 20 to 30% too narrow, by our tests."], "caution": "Some of these results are doubtful; see the notes after them.", "values": {"spontaneous_polarisation_μC_per_cm2": 21.0, "switching_barrier_upper_bound_meV_per_atom": 48.5, "polar_well_depth_upper_bound_meV_per_atom": 27.7, "ideal_switching_field_upper_bound_MV_per_cm": null, "its_components_along_the_axes_μC_per_cm2": {"a": -10.3, "c": 14.2}, "quanta_between_branches_μC_per_cm2": {"a": 58.6, "c": 60.0}, "shifts_along_the_polarisation_Å": {"Na": 0.05, "H1": 0.57, "H2": 0.24, "H3": 0.76, "S": -0.07, "O1": 0.25, "O2": -0.81, "O3": 0.29, "O4": 0.03, "O5": 0.23}, "reference_band_gap_eV": 6.33, "reference_energy_above_the_crystal_meV_per_atom": 27.7, "reference_structure": {"space_group": "C2/c", "cell": {"a": 7.302, "b": 8.004, "c": 7.507, "beta": 104.98}, "sites": [["Na", "4a", 0, 0, 0], ["H", "4b", 0, 0.5, 0], ["H", "8f", 0.1121, 0.2314, 0.2746], ["S", "4e", 0, 0.6651, 0.25], ["O", "4e", 0, 0.1609, 0.25], ["O", "8f", 0.1013, 0.4472, 0.9075], ["O", "8f", 0.1392, 0.2333, 0.6916]]}}, "structure": {"cell": {"a": 7.78, "b": 7.724, "c": 7.972, "beta": 117.27}, "sites": [["Na", "4a", 0, 0.0269, 0], ["H", "4a", 0.0531, 0.2599, 0.2955], ["H", "4a", 0.342, 0.3016, 0.7125], ["H", "4a", 0.3827, 0.0402, 0.4963], ["S", "4a", 0.0174, 0.3818, 0.7487], ["O", "4a", 0.0895, 0.2417, 0.6767], ["O", "4a", 0.1592, 0.4815, 0.3383], ["O", "4a", 0.3399, 0.0321, 0.0749], ["O", "4a", 0.4291, 0.1797, 0.3651], ["O", "4a", 0.4729, 0.3433, 0.7513]], "relaxed_in": "r²SCAN", "starting_structure": "a measured one from the Crystallography Open Database"}, "ground_state": {"method": "r²SCAN", "program": "dft", "energy_above_hull_meV_per_atom": 0, "magnetic_order": "none"}, "notes_on_the_results": {"notes": ["The shifts of the crystal's sites run from the reference to the crystal, and are measured from the mean of the O atoms. The largest shift in any direction is 0.98 Å, of O.", "The path has a hump, 52% of the way from the crystal to the reference. It may be far smaller or absent on a better path, and another route could be easier. Without the hump, the barrier would be the reference's own height.", "No switching field is given, since the polarisation, as interpolated over 4 even steps, grows only slowly along part of the path, or falls there.", "The path has a gap at every point that was calculated.", "The search went on to far references, which take a large shear, or a shift of over 1.2 Å for some atom or 0.56 Å as a root mean square, but any that DFT was given couldn't be relaxed, or changed too far as it relaxed."]}, "run_times": {"this_property": ["r²SCAN relaxation, 8 runs (20 atoms): from 6 s (45 k-points, 2 steps) to 15 s (45 k-points, 20 steps) on 16 vCPUs (AMD EPYC), summing to 77 s.", "r²SCAN single point with band energies (20 atoms, 45 k-points, bands at 116 k-points): 8 s on 16 vCPUs (AMD EPYC).", "r²SCAN single point with band energies (20 atoms, 45 k-points, bands at 15 k-points): 9 s on 4 vCPUs (AMD EPYC).", "r²SCAN single point with Berry-phase polarisation, 7 runs (20 atoms, 100 k-points): 32 to 42 s each on 4 vCPUs (AMD EPYC), summing to 4.5 min.", "The learned potential PET-OMat, screening of polarisation-switching paths (20 atoms, 2 paths): 28 s on 4 vCPUs (AMD EPYC).", "r²SCAN single point (20 atoms, 240 k-points): 7 s on 16 vCPUs (AMD EPYC).", "Together these used 45 vCPU-minutes."]}}